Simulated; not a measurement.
{"series": "Core levels after a step on α-cristobalite SiO₂(101) with 4.9 single silanols per nm²: first VOL₃ binds at O–H and loses L as HL; and in this step an H atom takes the grafted group's L, as HL", "what_changes": "the ligand L", "about": "These values are gathered from the members' own records, and the series may have further members that aren't given here. A pair of members is compared in the methods that have both. The methods disagree on it if two put it in opposite orders, each by more than any stated margin, and it's otherwise too close to tell if one is within that margin. Signs are counted likewise. A percentage is null where the mean size is within the margin. Agreement between methods doesn't show that they're right.", "quantities": [{"quantity": "V 2p3/2 binding energy from the clean face's vacuum level, in eV", "methods_and_checks": ["Plane-wave PAW DFT in VASP 6.6.1, as the difference of total energies with and without a core hole, corrected on a surface for the hole's periodic images. Each functional takes the same structure, which r²SCAN+rVV10 in our DFT code relaxed, mostly from a learned potential's proposal. Each element's binding energies are tied to one measured line, so the functionals' agreement on their size shows little, and it's their changes between members that test them. The runs have a frozen core, and on our test molecules r²SCAN's 2p shifts of Al, Si, P and S were on average 6 to 7% larger than all-electron PySCF's, by up to 0.6 eV, and some metals' were off by as large a share or more. A small shift whose initial- and final-state parts nearly cancel can be off by a larger one. A member with unlike atoms of an element gives the sort that its note names. Unless the quantity names an element, that atom can be of another element from one member to the next, as the one that binds comes first. Outside metals each face has its own zero, its vacuum level, so a change of binding energy between faces includes that of their potentials, and spectra wouldn't show it as it stands. Members can differ in their site and coverage, and their own records have the known errors."], "members": [{"member": "Cl", "note": "2p3/2 of V in ClOV, bonded to O and Cl, and to 2 O of the surface; its own record has a doubt; its sort is unchecked against measurements. Its energy was slow to settle, probably as electrons drifted into a level that the hole pulls down, so every functional's value may include some or all of that transfer. Its values, but for PBEsol's, are from a second start, which stops sooner, with less transfer of electrons, and where a transfer is real the first may be the better.", "r²SCAN": 522.27, "HSE06": 522.2, "PBEsol": 521.8}, {"member": "OiPr", "note": "2p3/2 of V in C3H7O2V, bonded to 2 O, and to 2 O of the surface; its own record has a doubt; its sort is unchecked against measurements", "r²SCAN": 521.48, "HSE06": 521.43, "PBEsol": 521.04}], "agreement": {"margin": 0.1, "all methods": {"on_each_member's_sign": {"agree": 2, "disagree": 0}, "on_each_pair's_order": {"agree": 1, "disagree": 0}}, "HSE06 against r²SCAN": {"on_each_member's_sign": {"agree": 2, "disagree": 0}, "on_each_pair's_order": {"agree": 1, "disagree": 0}, "mean_difference": -0.06, "mean_absolute_difference_as_percent_of_the_mean_size": 0.0, "mean_absolute_difference_in_changes_between_members_as_percent_of_their_mean_size": 2.5}, "PBEsol against r²SCAN": {"on_each_member's_sign": {"agree": 2, "disagree": 0}, "on_each_pair's_order": {"agree": 1, "disagree": 0}, "mean_difference": -0.455, "mean_absolute_difference_as_percent_of_the_mean_size": 0.1, "mean_absolute_difference_in_changes_between_members_as_percent_of_their_mean_size": 3.8}}}, {"quantity": "O 1s binding energy from the clean face's vacuum level, in eV", "methods_and_checks": ["Plane-wave PAW DFT in VASP 6.6.1, as the difference of total energies with and without a core hole, corrected on a surface for the hole's periodic images. Each functional takes the same structure, which r²SCAN+rVV10 in our DFT code relaxed, mostly from a learned potential's proposal. Each element's binding energies are tied to one measured line, so the functionals' agreement on their size shows little, and it's their changes between members that test them. The runs have a frozen core, and on our test molecules r²SCAN's 2p shifts of Al, Si, P and S were on average 6 to 7% larger than all-electron PySCF's, by up to 0.6 eV, and some metals' were off by as large a share or more. A small shift whose initial- and final-state parts nearly cancel can be off by a larger one. A member with unlike atoms of an element gives the sort that its note names. Unless the quantity names an element, that atom can be of another element from one member to the next, as the one that binds comes first. Outside metals each face has its own zero, its vacuum level, so a change of binding energy between faces includes that of their potentials, and spectra wouldn't show it as it stands. Members can differ in their site and coverage, and their own records have the known errors."], "members": [{"member": "Cl", "note": "1s of O in ClOV, bonded to V; its sort is unchecked against measurements", "r²SCAN": 536.78, "HSE06": 536.82, "PBEsol": 536.88}, {"member": "OiPr", "note": "1s of O in C3H7O2V, bonded to C and V; its sort is unchecked against measurements", "r²SCAN": 536.47, "HSE06": 536.44, "PBEsol": 536.61}], "agreement": {"margin": 0.1, "all methods": {"on_each_member's_sign": {"agree": 2, "disagree": 0}, "on_each_pair's_order": {"agree": 1, "disagree": 0}}, "HSE06 against r²SCAN": {"on_each_member's_sign": {"agree": 2, "disagree": 0}, "on_each_pair's_order": {"agree": 1, "disagree": 0}, "mean_difference": 0.005, "mean_absolute_difference_as_percent_of_the_mean_size": 0.0, "mean_absolute_difference_in_changes_between_members_as_percent_of_their_mean_size": 22.6}, "PBEsol against r²SCAN": {"on_each_member's_sign": {"agree": 2, "disagree": 0}, "on_each_pair's_order": {"agree": 1, "disagree": 0}, "mean_difference": 0.12, "mean_absolute_difference_as_percent_of_the_mean_size": 0.0, "mean_absolute_difference_in_changes_between_members_as_percent_of_their_mean_size": 12.9}}}, {"quantity": "shift from the substrate's own line, of a surface atom that the species has changed, in eV", "methods_and_checks": ["Plane-wave PAW DFT in VASP 6.6.1, as the difference of total energies with and without a core hole, corrected on a surface for the hole's periodic images. Each functional takes the same structure, which r²SCAN+rVV10 in our DFT code relaxed, mostly from a learned potential's proposal. Each element's binding energies are tied to one measured line, so the functionals' agreement on their size shows little, and it's their changes between members that test them. The runs have a frozen core, and on our test molecules r²SCAN's 2p shifts of Al, Si, P and S were on average 6 to 7% larger than all-electron PySCF's, by up to 0.6 eV, and some metals' were off by as large a share or more. A small shift whose initial- and final-state parts nearly cancel can be off by a larger one. A member with unlike atoms of an element gives the sort that its note names. Unless the quantity names an element, that atom can be of another element from one member to the next, as the one that binds comes first. Outside metals each face has its own zero, its vacuum level, so a change of binding energy between faces includes that of their potentials, and spectra wouldn't show it as it stands. Members can differ in their site and coverage, and their own records have the known errors."], "members": [{"member": "Cl", "note": "1s of surface O bonded to Si, and to V of the species; its sort is unchecked against measurements", "r²SCAN": -1.02, "HSE06": -1.01, "PBEsol": -0.92}, {"member": "OiPr", "note": "1s of surface O bonded to Si, and to V of the species; its sort is unchecked against measurements", "r²SCAN": -1.52, "HSE06": -1.49, "PBEsol": -1.45}], "agreement": {"margin": 0.1, "all methods": {"on_each_member's_sign": {"agree": 2, "disagree": 0}, "on_each_pair's_order": {"agree": 1, "disagree": 0}}, "HSE06 against r²SCAN": {"on_each_member's_sign": {"agree": 2, "disagree": 0}, "on_each_pair's_order": {"agree": 1, "disagree": 0}, "mean_difference": 0.02, "mean_absolute_difference_as_percent_of_the_mean_size": 1.6, "mean_absolute_difference_in_changes_between_members_as_percent_of_their_mean_size": 4.0}, "PBEsol against r²SCAN": {"on_each_member's_sign": {"agree": 2, "disagree": 0}, "on_each_pair's_order": {"agree": 1, "disagree": 0}, "mean_difference": 0.085, "mean_absolute_difference_as_percent_of_the_mean_size": 6.7, "mean_absolute_difference_in_changes_between_members_as_percent_of_their_mean_size": 6.0}}}]}